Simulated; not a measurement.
{"formula": "Na3CeSn2S6", "space_group": "C2/m", "property": "orbital make-up of the electronic states", "method": {"name": "r²SCAN, with Löwdin's projections of the states", "program": "our DFT code", "known_error": "In our tests on 61 crystals, our DFT code and VASP agreed within 0.05 eV on a centre and 1 point on a share nine times in ten, but another choice of orbitals often changes a share by 10 to 60% of itself, and typically moves a centre by 0.1 eV, or by 0.3 for an early metal's d and 0.7 for a metal's p."}, "notes": ["Our DFT code projects the states on free atoms' orbitals, made orthogonal by Löwdin's method, and our own script averages over energy, so counts and shares are approximate.", "A shell's centre is the mean energy of the middle 80% of its filled states, over all its element's atoms, and its marks are the means around their 10% and 90% points. Its count includes its share of the bonds, so a formally empty shell has one too.", "Energies are from the Fermi level, and states are counted down to −12 eV, or −17 for Ce 5d, Sn 5s, Sn 5p and S 3p. A shell may have gaps between its marks, so its centre is a mean and needn't be a level. Weight in a distant band can pull a mark far out, and the centre too.", "Densities of states are of both spins, and are converged to about 5%, except beside narrow peaks and in dips. Those at the Fermi level are averaged over about 0.1 eV, so beside a steep edge they take in its tail.", "The rest of the states lies in shells that aren't named, such as most elements' outer s, or in no orbital, as between the atoms. Most metals' empty p shells aren't projected on, so their neighbours' counts and shares take in part of that weight.", "The d shell of Ce is wide enough to take in part of the neighbours' states, so its weight in the filled states and at the Fermi level can be too high.", "These states are calculated without spin–orbit coupling, which would split Ce 4f and Sn 5p.", "The remaining notes are on the crystal's structure and ground state.", "r²SCAN leaves the 4f electron of trivalent Ce at the Fermi level, which can make an insulator a metal. A partly filled 4f shell has several states in r²SCAN, and a calculation can end in one that is up to 0.1 eV per atom above the lowest."], "caution": "The crystal's structure or ground state is in some doubt; see the notes after the results.", "structure": {"cell": {"a": 6.986, "b": 12.094, "c": 6.982, "beta": 109.44}, "sites": [["Na", "2a", 0, 0, 0], ["Na", "4g", 0, 0.3292, 0], ["Ce", "2d", 0, 0.5, 0.5], ["Sn", "4h", 0, 0.166, 0.5], ["S", "4i", 0.2455, 0, 0.7295], ["S", "8j", 0.2416, 0.3345, 0.7291]], "relaxed_in": "r²SCAN", "starting_structure": "a calculated one from the Alexandria database"}, "values": {"filled_shells": {"Ce 5d": {"electrons_per_atom": 2.1, "centre_eV": null, "lower_mark_eV": null, "upper_mark_eV": -0.7}, "Ce 4f": {"electrons_per_atom": 1.0, "centre_eV": -1.15, "lower_mark_eV": -2.7, "upper_mark_eV": 0.0}, "Sn 5s": {"electrons_per_atom": 1.7, "centre_eV": -5.68, "lower_mark_eV": -10.2, "upper_mark_eV": -0.2}, "Sn 5p": {"electrons_per_atom": 1.7, "centre_eV": null, "lower_mark_eV": null, "upper_mark_eV": -2.9}, "S 3p": {"electrons_per_atom": 4.8, "centre_eV": -2.82, "lower_mark_eV": -4.8, "upper_mark_eV": -1.7}}, "states_at_the_fermi_level_per_eV_per_atom": 0.43, "mean_states_per_eV_per_atom_in_ranges_from_the_fermi_level": {"−1.5 to 0 eV": 0.17, "−0.3 to 0 eV": 0.49, "0 to 0.3 eV": 0.39, "0 to 1.5 eV": 0.83}, "shares_at_the_fermi_level_percent": {"S 3p": 35, "Ce 4f": 31, "Sn 5s": 24, "Ce 5d": 5, "Sn 5p": 1, "the rest": 4}, "states_at_the_fermi_level_per_eV_per_atom_of_its_element": {"Ce 5d": 0.26, "Ce 4f": 1.59, "Sn 5s": 0.62, "Sn 5p": 0.018, "S 3p": 0.3}}, "ground_state": {"method": "r²SCAN", "program": "our DFT code", "energy_above_hull_meV_per_atom": 69, "magnetic_order": "ferromagnetic", "kind_of_order_is_decided_in_this_method": false}, "notes_on_the_results": {"notes": ["Part of Ce 5d lies far down, among the s bands, which pull its lower mark down to −12.8 eV, and can pull its centre too, which comes out at −4.36 eV, so neither is given as a value.", "Part of Sn 5p lies far down, among the s bands, which pull its lower mark down to −12.8 eV, and can pull its centre too, which comes out at −5.31 eV, so neither is given as a value.", "Within 1.5 eV of the Fermi level the density of states, per eV and atom and averaged over about 0.1 eV, is highest (1.81) at +0.70 eV. It stays above half of that from +0.33 to +0.83 eV. Unaveraged, it is under 0.002, as in a gap or a very light band, from about −1.62 to −0.77 eV.", "The remaining notes are on the crystal's structure and ground state.", "The magnetic order is undecided, since the lowest states are too close to rank with confidence. DFT often gives a metal weak moments that the real one lacks, so this one's may not be real."]}, "run_times": {"this_property": ["Our DFT code, r²SCAN single point with density of states, 2 runs (12 atoms, 1,440-point k-mesh for the density of states, spin-polarised): 6.5 min (6×6×6 k-mesh) and 6.9 min (648 k-points) on 16 vCPUs (Intel Xeon)."]}}